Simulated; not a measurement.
{"material": "amorphous Al₆₈Si₃₂ oxynitride with 31% N", "nominal_atomic_percent": {"Al": 27.9, "N": 18.28, "O": 40.69, "Si": 13.13}, "how_its_cells_were_made": "The learned potential PET-MAD-S 1.6 cooled 6 melts of about 100 atoms (starting temperature 3300 to 4100 K) at 73 to 91 K/ps, with its pressure corrected to DFT's, to 45% of their starting temperature, and then to 300 K in a few ps. VASP, in r²SCAN+rVV10 without spin, then relaxed each glass's atoms and volume at 0 K. Springs kept the hot anions from pairing. So fast a quench leaves more disorder than a real glass has, and the composition may really crystallise or unmix.", "cell": "Number 6 of 6. One cell's values scatter about the glass's.", "atoms_in_the_cell": {"Al": 28, "N": 18, "O": 41, "Si": 13}, "structure": {"method": "A learned potential's quench, last relaxed in r²SCAN+rVV10 by our DFT code.", "cubic_cell_side_angstrom": 10.238, "positions_angstrom": {"Al": [[5.7, 8.07, 6.36], [8.97, 4.91, 3.71], [0.76, 6.45, 2.89], [3.88, 1.32, 3.09], [2.02, 8.85, 7.89], [1.41, 0.2, 1.54], [8.22, 6.11, 6.02], [1.17, 4.96, 0.52], [0.73, 6.23, 8.11], [9.74, 3.49, 8.14], [1.45, 1.56, 6.28], [9.85, 8.72, 10.18], [6.2, 1.82, 1.91], [2.79, 4.24, 7.43], [4.12, 3.7, 1.88], [2.62, 7.0, 5.59], [5.52, 4.91, 7.04], [9.0, 0.43, 7.57], [2.44, 7.62, 0.19], [3.74, 4.52, 4.38], [7.49, 0.51, 9.79], [0.98, 4.48, 5.42], [8.68, 10.14, 2.34], [3.03, 8.58, 3.14], [9.0, 2.88, 1.22], [3.29, 1.88, 9.97], [3.67, 5.01, 9.75], [5.88, 9.34, 1.96]], "N": [[2.97, 10.2, 3.88], [2.15, 10.12, 6.6], [5.56, 3.1, 7.51], [9.33, 10.21, 9.34], [4.71, 0.76, 5.89], [4.02, 8.19, 5.57], [9.19, 6.36, 2.67], [4.33, 1.91, 1.31], [5.89, 9.8, 0.17], [5.73, 0.54, 3.24], [1.69, 0.96, 10.12], [7.39, 1.14, 8.02], [7.9, 1.28, 1.31], [8.62, 7.4, 0.11], [0.17, 1.75, 7.6], [6.53, 6.32, 1.54], [7.0, 2.15, 5.33], [2.68, 5.16, 5.68]], "O": [[2.97, 2.54, 6.71], [2.05, 5.82, 9.3], [3.08, 3.37, 9.02], [1.94, 7.36, 3.9], [9.61, 2.61, 9.74], [2.77, 4.37, 1.01], [8.28, 7.52, 5.0], [7.76, 4.01, 0.92], [1.6, 7.33, 6.99], [6.78, 9.45, 5.44], [4.28, 5.42, 2.89], [1.02, 1.55, 2.61], [2.48, 8.96, 1.49], [0.38, 3.68, 1.45], [1.01, 8.13, 9.27], [4.0, 6.67, 0.53], [9.87, 5.16, 9.41], [1.31, 6.6, 1.26], [4.74, 8.06, 2.6], [9.17, 3.18, 3.21], [7.55, 8.69, 2.21], [5.7, 8.84, 7.89], [9.09, 6.58, 7.66], [3.4, 8.73, 9.11], [4.27, 0.91, 8.62], [5.23, 4.3, 5.26], [8.88, 10.1, 4.03], [0.93, 2.72, 4.93], [0.9, 4.46, 7.35], [6.08, 3.29, 2.94], [5.17, 4.36, 0.4], [7.47, 4.86, 4.61], [10.13, 9.47, 1.56], [7.09, 5.51, 9.18], [8.2, 3.74, 7.28], [9.71, 5.34, 5.33], [3.47, 3.03, 3.51], [4.15, 5.38, 8.0], [1.05, 4.7, 3.53], [9.27, 9.41, 6.49], [6.45, 6.4, 6.59]], "Si": [[6.12, 0.7, 4.93], [0.62, 3.04, 3.13], [4.88, 9.54, 9.06], [8.56, 6.21, 9.18], [3.42, 9.84, 5.51], [4.9, 6.57, 1.9], [6.65, 5.0, 0.45], [6.51, 3.57, 4.48], [0.27, 1.27, 9.3], [8.05, 7.14, 1.72], [7.1, 2.5, 7.13], [4.43, 1.85, 7.19], [8.43, 9.08, 5.18]]}}, "density": {"method": "The volume that VASP's r²SCAN+rVV10 gave after the learned potential's quench.", "known_error": "It was 4% from the measured density (root mean square) in 45 oxide glasses and dense films.", "g_per_cm3": 3.14}, "thermal_conductivity": {"method": "Calculated by the harmonic theory of Allen and Feldman, in r²SCAN+rVV10 without spin, by our plane-wave PAW DFT code. That relaxed the cell's atoms again at its volume, to 0.003 eV/Å, and found its force constants by perturbation theory, at 500 eV and Γ. They were interpolated to 4×4×4 wavevectors, with the long-ranged forces of the Born charges. A mode's diffusivity sums its couplings to the others by the heat flux, and we gave that sum's delta function a Gaussian's standard deviation of 1.6 meV, which is four spacings of the lower half of the modes. The modes have Bose–Einstein statistics, and the structure is frozen at every temperature. Anharmonicity, the long free paths of sound waves, any electrons' heat and a film's interfaces are left out.", "known_error": "It usually reads low, and it failed its check on films. For about 55 bulk oxide glasses at room temperature, it gave a median 0.8 of the measured value, and 0.65 to 1.1 for eight in ten. About a quarter of those were measured as diffusivities, which we multiplied by our own heat capacities. For 19 oxide and nitride films the median was 0.8 too, but that range was 0.5 to 1.6, and it predicted the changes between one laboratory's films no better than assuming none. In–Zn and In–Ga–Zn oxides read 0.45 to 0.75, and no oxide of Hf or Zr could be checked. Other temperatures are nearly unchecked, and the cold values can be much lower still, as Si₃N₄'s was at 100 K.", "cautions": ["Some of these results are doubtful; see the notes after them."], "at_300_k_w_per_m_k": 1.47, "along_x_y_and_z_at_300_k_w_per_m_k": [1.44, 1.43, 1.53], "by_temperature_w_per_m_k": {"100 K": 0.544, "150 K": 0.879, "200 K": 1.14, "250 K": 1.33, "300 K": 1.47, "400 K": 1.65, "500 K": 1.76, "600 K": 1.82}, "notes_on_the_results": {"cautions": ["In this cell, halving or doubling the Gaussian changes the value at 100 K by 14%."]}}, "dielectric_response": {"method": "Perturbation theory in r²SCAN+rVV10 by our DFT code, on a shifted 2×2×2 mesh, with the ions' part from the harmonic modes at Γ. One soft mode can dominate that part in a cell.", "known_error": "These weren't themselves checked against measurements. In 356 oxide cells both constants were a median 2% above those of a method in VASP, whose static constant erred by about 25% against measured oxides. That one was 1.6 to 1.8 times too high for five of nine films with much La or Zr, and only 0.4 to 0.6 of the four highest measured constants, those of Nb₂O₅, SrTa₂O₆, LaLuO₃ and a bismuth borate.", "electronic_dielectric_constant": 3.22, "static_dielectric_constant": 8.96, "mean_born_charges_e": {"Al": 2.81, "N": -2.24, "O": -1.94, "Si": 3.16}}, "run_times": ["r²SCAN+rVV10 relaxation, perturbation theory with a field and Allen–Feldman sums in our DFT code (100 atoms): 368 s on 16 vCPUs (AMD EPYC)."]}